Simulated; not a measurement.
{"formula": "Hf2ZrIrAu2Ga3", "space_group": "Amm2", "property": "relaxed structure and formation energy", "method": {"name": "r²SCAN", "program": "our DFT code", "known_error": "On alloys and other crystals with few anions or none in our tests, it missed measured formation enthalpies by 0.05 eV per atom and volumes by 1.5% on average. Its competing phases and elements may have used any of our builds. Put on one zero, their energies agreed within 0.13 meV per atom in nine of ten, but about one magnetic run in fifty ended in another state."}, "notes": ["A learned potential took the relaxation's first steps, and DFT finished it. No distortion of lower symmetry was looked for, except any that an order of spins or orbitals brings, so the crystal may be unstable against one.", "The values with spin–orbit coupling rest on a further run, with no atom moved. All the others leave it out. In our tests on six compounds, our DFT code and VASP differed by 0.01 eV per atom on average in the coupling's effect on the formation energy.", "The hull is built from a list of measured and predicted phases of these elements, in the same method. Most of those were relaxed by a learned potential and then loosely by DFT, which in a few left the potential's cell as it was.", "In our tests the cohesive energies of 22 transition metals missed by 0.4 eV per atom on average, and a compound carries its elements' errors in proportion.", "The states at the Fermi level are averaged over about 0.1 eV.", "A label such as Ga1 counts that element's sites, in the structure's order.", "Our list of phases has no other structure of this formula, so none was compared."], "structure": {"cell": {"a": 4.018, "b": 11.807, "c": 6.767}, "sites": [["Hf", "4d", 0, 0.2014, 0], ["Zr", "2a", 0, 0, 0.3928], ["Ir", "2a", 0, 0, 0.8027], ["Au", "4e", 0.5, 0.1688, 0.2977], ["Ga", "2b", 0.5, 0, 0.0459], ["Ga", "4e", 0.5, 0.1216, 0.675]], "relaxed_in": "r²SCAN", "before_relaxation": {"source": "a calculated one from the Open Quantum Materials Database", "space_group": "Amm2", "cell": {"a": 4.04, "b": 11.872, "c": 6.796}, "sites": [["Hf", "4d", 0, 0.2024, 0], ["Zr", "2a", 0, 0, 0.3895], ["Ir", "2a", 0, 0, 0.8031], ["Au", "4e", 0.5, 0.1693, 0.2965], ["Ga", "2b", 0.5, 0, 0.045], ["Ga", "4e", 0.5, 0.121, 0.674]]}}, "values": {"formation_energy_eV_per_atom": -0.718, "energy_above_hull_meV_per_atom": 17, "cohesive_energy_eV_per_atom": 5.26, "band_gap_eV": 0.0, "states_at_fermi_level_per_eV_per_atom": 0.35, "unenhanced_sommerfeld_coefficient_mJ_per_K2_per_mol_of_atoms": 0.83, "density_g_per_cm3": 12.86, "volume_Å3_per_atom": 17.84, "magnetic_order": "none", "formation_energy_with_spin_orbit_eV_per_atom": -0.748, "band_gap_with_spin_orbit_eV": 0.0, "states_at_fermi_level_with_spin_orbit_per_eV_per_atom": 0.38, "dimensions_of_bonding": 3, "is_polar": true, "nearest_neighbours_Å": {"Ir–Ga": 2.6, "Au–Ga": 2.61, "Hf–Ir": 2.73, "Zr–Ir": 2.77}, "neighbours": {"Hf": "1 Ir at 2.73 Å, 4 Au at 2.87 Å, 6 Ga (2 at 3.12 and 4 at 3.13 Å), 2 Zr at 3.57 and 3.60 Å and 2 Hf at 3.57 Å", "Zr": "1 Ir at 2.77 Å, 4 Au at 2.90 Å, 6 Ga (2 at 3.09 and 4 at 3.12 Å) and 4 Hf (2 at 3.57 and 2 at 3.60 Å)", "Ir": "6 Ga (2 at 2.60 and 4 at 2.62 Å), 2 Hf at 2.73 Å and 1 Zr at 2.77 Å", "Au": "3 Ga (2 at 2.61 and 1 at 2.62 Å), 4 Hf at 2.87 Å and 2 Zr at 2.90 Å", "Ga1": "2 Ir at 2.60 Å, 2 Au at 2.62 Å, 2 Ga at 2.89 Å, 2 Zr at 3.09 Å and 4 Hf at 3.13 Å", "Ga2": "2 Au at 2.61 Å, 2 Ir at 2.62 Å, 2 Ga at 2.87 and 2.89 Å, 2 Zr at 3.12 Å and 4 Hf (2 at 3.12 and 2 at 3.13 Å)"}, "shortest_distances_of_other_pairs_Å": {"Au–Au": 3.89}, "lowest_mixture_of_other_formulas": [{"formula": "HfZrAu2Ga2", "space_group": "P-6m2", "share_of_atoms": 0.667, "formation_energy_eV_per_atom": -0.641, "structure_is_from": "OQMD"}, {"formula": "HfIrGa", "space_group": "P-62m", "share_of_atoms": 0.333, "formation_energy_eV_per_atom": -0.924, "structure_is_by_analogy": true}], "energy_above_that_mixture_meV_per_atom": 17}, "notes_on_the_results": {"notes": ["The formation energy is relative to hcp Hf, ω-Zr (lower in r²SCAN than its usual form), fcc Ir, fcc Au and α-Ga.", "No lower state came from starting with parallel spins."]}, "run_times": {"relaxation_and_ground_state": ["The learned potential PET-MAD, first guess at the structure, which DFT may not use (9 atoms): 11 s on 4 vCPUs (AMD EPYC).", "Our DFT code, r²SCAN single point, 5 runs (9 atoms): from 18 s (224 k-points, light settings) to 40 s (540 k-points) on 4 vCPUs (AMD EPYC), summing to 2.4 min.", "Our DFT code, r²SCAN relaxation (9 atoms, 240 k-points, 6 steps): 19 s on 16 vCPUs (AMD EPYC).", "Our DFT code, r²SCAN single point with band energies (9 atoms, 288 k-points, bands at 237 k-points): 21 s on 16 vCPUs (AMD EPYC).", "Our DFT code, r²SCAN single point with density of states (9 atoms, 175 k-points, 1,400-point k-mesh for the density of states): 18 s on 16 vCPUs (AMD EPYC).", "Our DFT code, r²SCAN+SOC single point with density of states (9 atoms, 175 k-points, 1,400-point k-mesh for the density of states): 57 s on 16 vCPUs (AMD EPYC).", "Together these used 41 vCPU-minutes."]}}